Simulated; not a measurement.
{"formula": "Ba2ThS6", "space_group": "P4_2/nmc", "property": "band gap", "method": {"name": "HSE06, without phonons or spin–orbit coupling, but for the values that name the coupling", "program": "dft", "known_error": "In our tests on 150 semiconductors to which it gave 1 to 4 eV, HSE06 missed the measured gap by 0.3 eV on average, and was up to about 1 eV too narrow in ionic ones."}, "notes": ["HSE06's band edges were sought on its k-mesh, at points where the ground state's bands lie at or near their edges, and where its own levels pointed to a narrower gap. So a place that symmetry doesn't fix is usually taken from those bands, and is only rough.", "The change that spin–orbit coupling makes to the gap is from HSE06 made self-consistent with it.", "Coordinates of k are in the reciprocal axes of the conventional cell."], "structure": {"origin_choice": 2, "cell": {"a": 5.499, "c": 16.002}, "sites": [["Ba", "4c", 0.75, 0.25, 0.1132], ["Th", "2a", 0.75, 0.25, 0.75], ["S", "4d", 0.25, 0.25, 0.2233], ["S", "8g", 0.25, 0.5599, 0.4185]], "relaxed_in": "r²SCAN+rVV10", "starting_structure": "a measured one from the Crystallography Open Database"}, "values": {"band_gap_eV": 2.28, "gap_type": "indirect", "valence_top_at": "near k = (0.41, 0, 0.44)", "conduction_bottom_at": "X", "least_direct_gap_eV": 2.34, "least_direct_gap_at": "near k = (0.48, 0, 0.42)", "band_gap_with_spin_orbit_eV": 2.28, "least_direct_gap_with_spin_orbit_eV": 2.34}, "measured": ["Measured: band gap 2.46 eV (optical measurement)."], "ground_state": {"method": "r²SCAN+rVV10", "program": "dft", "energy_above_hull_meV_per_atom": 0, "band_gap_eV": 1.51, "band_gap_with_spin_orbit_eV": 1.52, "magnetic_order": "none"}, "notes_on_the_results": {"notes": ["At their nearest, the two edges' k-points lie 0.20 Å⁻¹ apart."]}, "run_times": {"this_property": ["HSE06 single point with band energies, 2 runs (18 atoms): 18 s (9 k-points, bands at 3 k-points) and 36 s (18 k-points, bands at 5 k-points) on 16 vCPUs (AMD EPYC).", "HSE06+SOC single point with band energies (18 atoms, 9 k-points, bands at 3 k-points): 93 s on 32 vCPUs (AMD EPYC).", "Together these used 64 vCPU-minutes."]}}